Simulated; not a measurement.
{"formula": "LaCo2Ga2", "space_group": "Fmmm", "property": "Bader charges", "method": {"name": "r²SCAN, with Bader's analysis of the density", "program": "our DFT code", "known_error": "In our tests on over 100 crystals, our DFT code's and VASP's mean charges of an element differed by 0.01 e in the median, and by about 0.3 e at most, in perchlorates, where our DFT code's match a calculation with all the electrons."}, "notes": ["A Bader charge is not an oxidation state: in a salt it's usually smaller, and in an alloy it also counts how the atoms share the space.", "Our own script averages the atoms' charges, and gives any maximum of the density on a bond between two like atoms of a non-metal or metalloid to those atoms.", "Electrons between the atoms, as in an electride, count as an atom's unless the density has a maximum there.", "The remaining notes are on the crystal's structure and ground state.", "r²SCAN puts the magnetic metals Cr, Fe and Co too low in energy beside many of their compounds, so one that has been made can seem unstable, most of all where that element is among its competing phases.", "r²SCAN can give a metal moments that are too large, or that the real one lacks, and can choose the wrong order."], "caution": "The crystal's structure or ground state is in some doubt; see the notes after the results.", "structure": {"cell": {"a": 5.622, "b": 6.452, "c": 9.643}, "sites": [["La", "4a", 0, 0, 0], ["Co", "8i", 0, 0, 0.3835], ["Ga", "8f", 0.25, 0.25, 0.25]], "relaxed_in": "r²SCAN", "starting_structure": "a calculated one from the Alexandria database"}, "values": {"mean_charges_e": {"La": 1.46, "Co": -0.54, "Ga": -0.19}, "mean_basin_volumes_Å3": {"La": 20.9, "Co": 16.4, "Ga": 16.9}}, "ground_state": {"method": "r²SCAN", "program": "our DFT code", "energy_above_hull_meV_per_atom": 195, "magnetic_order": "antiferromagnetic"}, "notes_on_the_results": {"notes": ["The remaining notes are on the crystal's structure and ground state.", "Another structure of this formula, one from Alexandria in space group I4/mmm, lies 50 meV per atom below the crystal.", "In its magnetic order, a distortion shifts atoms by up to 0.04 Å, which is averaged out in the structure that is given."]}, "run_times": {"this_property": ["Our DFT code, r²SCAN single point with Bader charges (20 atoms, 288 k-points, spin-polarised): 2.1 min on 16 vCPUs (Intel Xeon)."]}}